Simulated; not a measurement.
{"formula": "CsDyMnCl6", "space_group": "P312", "property": "refractive index and optical absorption", "method": {"name": "r²SCAN+U+rVV10 by independent particles, moved to HSE06's gap, without excitons, local fields, phonons or spin–orbit coupling", "program": "our DFT code", "known_error": "We have no test on magnets or with 4f electrons held in the core, and in our tests on 54 other crystals with direct gaps over 1.2 eV, it missed the refractive index measured below the gap by 3% on average."}, "notes": ["In a magnet one shift for all transitions is crude, and those within an ion's own shell, which colour many such crystals, are missing. The 4f electrons of Dy are held in the core, so every transition from or to them is missing, and the real crystal can absorb light below these onsets.", "The onsets share the error of HSE06's gap. We have no test on such salts of divalent manganese, and in our tests on ten ionic halides without moments, to which it gave 4 to 6 eV, HSE06 was 1.1 to 2.6 eV narrower than the measured band gap.", "Coordinates of k are in the reciprocal axes of the conventional cell.", "The remaining notes are on the crystal's structure and ground state.", "Dy is calculated as trivalent, with its 4f electrons held in the core, so their moment and levels are left out. Its PAW file is pslibrary's, regenerated with an added f projector that was set by agreement with VASP.", "In our tests on five chlorides and bromides, the gap in r²SCAN with a U was up to 1.5 eV too narrow.", "r²SCAN+U+rVV10 can choose the wrong magnetic order, or give one to a crystal that really has none."], "caution": "The crystal's structure or ground state is in some doubt; see the notes after the results.", "structure": {"cell": {"a": 6.726, "c": 7.639}, "sites": [["Cs", "1a", 0, 0, 0], ["Dy", "1d", "1/3", "2/3", 0.5], ["Mn", "1f", "2/3", "1/3", 0.5], ["Cl", "6l", 0.3791, 0.0099, 0.3047]], "relaxed_in": "r²SCAN+U+rVV10 (U = 1.7 eV on Mn)", "starting_structure": "a calculated one from the Alexandria database"}, "values": {"refractive_index_at_long_wavelengths": 1.65, "electronic_permittivity": 2.71, "refractive_index_at_589_nm": 1.67, "refractive_index_at_589_nm_by_polarisation": {"across c": 1.67, "along c": 1.66}, "birefringence_at_long_wavelengths": 0.006, "birefringence_at_589_nm": 0.007, "abbe_number": 42, "onset_of_direct_absorption_at_1_per_μm_eV": 5.7, "onset_above_band_gap_eV": 0.22, "onset_of_direct_absorption_at_10_per_μm_eV": 6.68, "direct_absorption_at_589_nm_per_μm": 0, "efficiency_of_an_ideal_solar_cell_0.5_μm_thick_by_direct_absorption_percent": 0.0}, "ground_state": {"method": "r²SCAN+U+rVV10", "program": "our DFT code", "energy_above_hull_meV_per_atom": 45, "magnetic_order_without_4f_moments": "ferromagnetic", "kind_of_order_is_decided_in_this_method": false}, "notes_on_the_results": {"notes": ["Every transition is moved up by 0.86 eV, which makes the least direct gap 5.55 eV, as in HSE06. The band gap in HSE06 is 5.48 eV, and without a phonon or the flip of a spin nothing is absorbed between the two.", "The transition across r²SCAN+U+rVV10's least direct gap, at a point near k = (0, 0, 0.03), is weak: its Kane energy 2|p|²/m is 0.33 eV, as a mean over polarisations (0.49 across c and 0.00 along c). That is summed over the 2 transitions within about 0.03 eV of the lowest. The first transition at that point whose mean Kane energy is 1 eV or more lies 1.07 eV higher.", "Some polarisation reaches 1 per μm at 5.67 eV, and at 6.08 eV all of them do, a spread of 0.42 eV. By axis, it is first reached at 5.67 eV across c and 6.05 eV along c. In between, the strongest absorption falls back to 0.79 per μm, at 6.04 eV.", "Up to 13 eV, the mean ε₂, smoothed by 0.1 eV, has peaks of 0.17 at 6.2 eV, 3.4 at 7.3 eV, 4.1 at 9.4 eV and 3.0 at 10.6 eV.", "The remaining notes are on the crystal's structure and ground state.", "The magnetic order is undecided, since the lowest states are too close to rank with confidence.", "The gap depends on the order: in r²SCAN+U+rVV10 and on the same k-points, another state, with opposed spins and no net moment, has a gap that is 0.07 eV wider."]}, "run_times": {"this_property": ["Our DFT code, HSE06 single point with band energies, 2 runs (9 atoms, 3×3×3 k-mesh, spin-polarised): 70 s (bands at 1 k-point) and 2.9 min (bands at 7 k-points) on 16 vCPUs (Intel Xeon).", "Our DFT code, r²SCAN+U+rVV10 single point with independent-particle optics (9 atoms, 192 k-points, 103 bands, k·p interpolation between the k-points, spin-polarised): 64 s on 16 vCPUs (Intel Xeon).", "Our DFT code, r²SCAN+U+rVV10 single point with independent-particle optics (9 atoms, 192 k-points, 1 k-point for the optics, 39 empty bands, spin-polarised): 19 s on 16 vCPUs (AMD EPYC).", "Together these used 88 vCPU-minutes."]}}